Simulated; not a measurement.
{"formula": "RbMgMnCl5", "space_group": "C2/c", "property": "magnetic ground state among collinear orders", "method": {"name": "r²SCAN+U+rVV10 (U = 1.7 eV on Mn)", "program": "dft", "known_error": "On oxides and halides with a U in our tests, it told rightly whether a magnet has a net moment or is an antiferromagnet in 158 of 184, missed measured ordered moments by 0.3 μB on average, and gave an order to 10 of 11 that really have none. Its competing phases and elements may have used any of our builds. Put on one zero, their energies agreed within 0.13 meV per atom in nine of ten, but about one magnetic run in fifty ended in another state."}, "notes": ["The moments are spins alone, and a site's is that within a sphere whose radius is about 0.4 of its atom's shortest bond.", "A label such as Cl2 counts that element's sites, in the structure's order.", "In our tests on five chlorides and bromides, the gap in r²SCAN with a U was up to 1.5 eV too narrow."], "caution": "Some of these results are doubtful; see the notes after them.", "values": {"magnetic_order": "antiferromagnetic", "kind_of_order_is_decided_in_this_method": true, "net_moment_μB_per_formula_unit": 0.0, "site_moments_μB": {"Mn": [4.34, -4.34], "Cl2": [0.03, -0.03]}, "list_of_orders": [{"order": "the ground state's order (spins opposed in all of the Mn–Mn pairs at 5.27 Å and none at 6.32 Å)", "energy_meV_per_magnetic_atom": -0.6}, {"order": "spins opposed in half of the Mn–Mn pairs at 5.27 Å and half at 6.32 Å", "energy_meV_per_magnetic_atom": -0.5}, {"order": "spins opposed in none of the Mn–Mn pairs at 5.27 Å and all at 6.32 Å", "energy_meV_per_magnetic_atom": -0.5}, {"order": "spins opposed in all of the Mn–Mn pairs at 5.27 Å and half at 6.32 Å", "energy_meV_per_magnetic_atom": -0.4}, {"order": "parallel spins", "energy_meV_per_magnetic_atom": 0}]}, "structure": {"cell": {"a": 8.563, "b": 11.676, "c": 9.144, "beta": 110.4}, "sites": [["Rb", "4e", 0, 0.3424, 0.25], ["Mg", "4a", 0, 0, 0], ["Mn", "4e", 0, 0.6866, 0.25], ["Cl", "4e", 0, 0.0659, 0.25], ["Cl", "8f", 0.1092, 0.1969, 0.5975], ["Cl", "8f", 0.1949, 0.429, 0.9442]], "relaxed_in": "r²SCAN+U+rVV10 (U = 1.7 eV on Mn)", "starting_structure": "a calculated one from the Alexandria database"}, "ground_state": {"method": "r²SCAN+U+rVV10", "program": "dft", "energy_above_hull_meV_per_atom": 55}, "notes_on_the_results": {"notes": ["By their coarse meshes of k-points, the list's energies can be several meV off.", "The lowest orders that were compared lie within 1 meV per magnetic atom of each other, so in this method the crystal would order only below about 10 K, if at all, unless other pairs of spins couple more strongly.", "Spins are opposed in all of the Mn–Mn pairs at 5.27 Å and in none at 6.32 Å. The spins form alternating (100) layers, 4.0 Å apart.", "This is the lowest state found from ten collinear starts. The list's distances and energies, per Mn, are from rougher runs with fewer k-points, on the structure relaxed from parallel spins. With the full k-points, and relaxed only where that promised a gain, this state lies 0.6 meV per Mn below parallel spins. Relaxing this order promised next to no gain, so its structure is the one to which the parallel start relaxed. The list leaves out further states, from −0.4 up."]}}